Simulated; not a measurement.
{"formula": "FeGe(BO3)2", "space_group": "P-1", "property": "lattice thermal conductivity", "of": {"temperature_K": 600}, "method": {"name": "the phonons' Boltzmann equation with three-phonon, four-phonon and isotope scattering but none by spins, and wave-like tunnelling between branches, on forces from r²SCAN+U", "program": "The DFT code, phono3py 4.13 and FourPhonon 1.3, with our own scripts for the force constants", "known_error": "In our test of r²SCAN near 300 K on 44 crystals that are bonded in three dimensions, it lay typically 13% above single crystals' measured values and 50% above polycrystals', and one in ten was off by a factor of 2. None of those was a metal or a magnet, or held hydrogen."}, "notes": ["The crystal is taken as perfectly ordered, and any mixing of its elements on one kind of site, as in a solid solution, would usually lower the conductivity, and greatly if their masses differ widely.", "The conductivity is a mean over directions, for the perfect lattice as it is at 0 K, whether or not that survives to this temperature.", "The force constants were fitted to the forces in 70 randomly displaced supercells, with Born charges found by perturbation theory with PBEsol+U, on the crystal as relaxed in that, with a U of 3.5 eV on Fe.", "The forces are those of the antiferromagnetic state that was calculated, at 0 K. Heat that the spins carry is left out, and so is their scattering of phonons. That scattering would lower the lattice's part, above all where the spins are disordered. In our test at 300 K, MnF₂, MnO and MnTe, and NiO and Fe₂O₃ with a U, came out at 0.7 to 1.4 times their measured conductivities, but Cr₂O₃ at 3.4 times.", "The strongest bonds set the cubic forces' share, which says little of a loosely held atom.", "The carriers' medians are weighted by the heat that each mode carries, and that of the free path needn't be the product of the other two. These medians follow whichever modes still carry the heat, so more scattering can raise them.", "Branches are counted from the lowest at each wavevector.", "The phonons' mesh has 1,089 wavevectors, and a listed mode's share of the heat is that of all its equivalent wavevectors together. The modes nearest Γ also stand for the longer waves that the mesh misses, so their shares, and those of the lowest frequencies, depend on the mesh.", "Tunnelling between branches is in the conductivity, and is left out of the shares of the heat and of the medians.", "An element's sites are numbered in the order in which the structure lists them.", "The heat capacity and the diffusivity too are the vibrations' alone.", "Wavevectors q are in the reciprocal axes of the conventional cell.", "The remaining notes are on the crystal's structure and ground state.", "The crystal's structure is within 0.1 Å of space group R-3.", "In our tests on oxides, the gap in r²SCAN with a U missed measured ones by 0.5 eV on average, and was about as often too wide as too narrow.", "r²SCAN+U can choose the wrong magnetic order, or give one to a crystal that really has none.", "With a U, an order of the d orbitals can distort a crystal far more than it really does."], "caution": "Some of these results are doubtful; see the notes after them.", "values": {"conductivity_W_per_m_K": 7.5, "conductivity_by_axis_W_per_m_K": {"a": 8.6, "b": 8.5, "c": 6.0}, "principal_conductivities_W_per_m_K": [5.1, 8.5, 8.8], "isotopically_pure_conductivity_W_per_m_K": 7.6, "conductivity_in_100_nm_grains_W_per_m_K": 5.9, "conductivity_by_axis_within_one_100_nm_grain_W_per_m_K": {"a": 6.9, "b": 6.8, "c": 4.5}, "frequency_below_which_heat_is_carried_in_100_nm_grains_cm-1": {"50%": 126, "90%": 338}, "percent_of_heat_by_the_lowest_three_branches_in_100_nm_grains": 73, "lattice_thermal_diffusivity_mm2_per_s": 1.9, "isochoric_heat_capacity_MJ_per_m3_K": 3.88, "heat_carriers": {"median_free_path_nm": 17, "median_speed_km_per_s": 4.3, "median_lifetime_ps": 3.7, "percent_of_heat_capacity_that_carries_half_the_heat": 1.1}, "frequency_below_which_heat_is_carried_cm-1": {"50%": 110, "90%": 297}, "percent_of_heat_by_frequency_cm-1": {"0 to 50": 11, "50 to 100": 32, "100 to 150": 30, "150 to 200": 10, "200 to 250": 5, "250 to 300": 3, "300 to 350": 3, "350 to 400": 2, "400 to 450": 2, "over 450": 3}, "percent_of_heat_by_branch": {"1": 24, "2": 29, "3": 27, "4": 3, "5": 3, "6": 2, "7 to 30": 13}, "modes_that_carry_the_most_heat": [{"branch": 3, "at": "q = (0, 0, 1/9)", "equivalent_wavevectors": 2, "frequency_cm-1": 53, "speed_km_per_s": 6.8, "lifetime_ps": 33, "percent_of_heat": 3.3}, {"branch": 3, "at": "q = (1/11, −1/11, 0)", "equivalent_wavevectors": 2, "frequency_cm-1": 72, "speed_km_per_s": 9.1, "lifetime_ps": 9.5, "percent_of_heat": 1.7}, {"branch": 3, "at": "q = (1/11, 0, 0)", "equivalent_wavevectors": 2, "frequency_cm-1": 72, "speed_km_per_s": 8.7, "lifetime_ps": 11, "percent_of_heat": 1.7}, {"branch": 3, "at": "q = (0, 1/11, 0)", "equivalent_wavevectors": 2, "frequency_cm-1": 72, "speed_km_per_s": 9.0, "lifetime_ps": 9.3, "percent_of_heat": 1.6}, {"branch": 2, "at": "q = (1/11, 0, −1/9)", "equivalent_wavevectors": 2, "frequency_cm-1": 40, "speed_km_per_s": 5.0, "lifetime_ps": 28, "percent_of_heat": 1.5}, {"branch": 2, "at": "q = (0, 1/11, 0)", "equivalent_wavevectors": 2, "frequency_cm-1": 40, "speed_km_per_s": 5.2, "lifetime_ps": 25, "percent_of_heat": 1.5}, {"branch": 2, "at": "q = (1/11, −1/11, 0)", "equivalent_wavevectors": 2, "frequency_cm-1": 39, "speed_km_per_s": 5.1, "lifetime_ps": 23, "percent_of_heat": 1.3}, {"branch": 3, "at": "q = (0, 1/11, −1/9)", "equivalent_wavevectors": 2, "frequency_cm-1": 73, "speed_km_per_s": 8.3, "lifetime_ps": 9.2, "percent_of_heat": 1.3}], "heat_capacity_weighted_anharmonic_linewidth_percent_of_frequency": 2.0, "cubic_forces_at_classical_thermal_displacements_percent_of_harmonic": 17, "four_phonon_percent_of_heat_carrying_phonons_scattering": 8, "tunnelling_percent_of_conductivity": 6}, "structure": {"cell": {"a": 4.593, "b": 4.599, "c": 5.547, "alpha": 90.24, "beta": 114.19, "gamma": 119.76}, "sites": [["Fe", "1a", 0, 0, 0], ["Ge", "1g", 0, 0.5, 0.5], ["B", "2i", 0.48, 0.2399, 0.7214], ["O", "2i", 0.1995, 0.9318, 0.7286], ["O", "2i", 0.2049, 0.7321, 0.273], ["O", "2i", 0.4559, 0.526, 0.727]], "relaxed_in": "r²SCAN+U (U = 2.5 eV on Fe)", "starting_structure": "a calculated one from the Alexandria database"}, "ground_state": {"method": "r²SCAN+U", "program": "dft", "energy_above_hull_meV_per_atom": 0, "magnetic_order": "antiferromagnetic"}, "notes_on_the_results": {"notes": ["Those differ slightly, which adds to the error of any difference between the runs, and can by itself fail a check.", "The direction of the lowest principal value lies 2° from the normal to a and b.", "The conductivity would be 8% higher without four-phonon scattering, and 1% higher in the relaxation-time approximation.", "Our own correction for the longest sound waves, which phono3py's mesh samples poorly, gives 11% of the conductivity.", "The grains' walls are taken to scatter every phonon. The conductivity in grains includes 0.48 W/(m K) of tunnelling, which was calculated again with the walls' scattering added to the modes' widths. The values by axis within one grain include tunnelling.", "Tunnelling isn't calculated again for the mean values without four-phonon scattering and with one isotope of each element, but is held at 0.48 W/(m K).", "By the fitted force constants, the lowest optical mode at Γ is 200 cm⁻¹, moving the atoms mostly along b, with 71% of its kinetic energy on Fe, 15% on O and 13% on Ge; and the lowest mode of the waves that double the cell, at q = (0, 0, 1/2), is 94 cm⁻¹, moving the atoms mostly along b, with 47% of its kinetic energy on O (16% on O3 and 15% on O1), 42% on Ge and 11% on B. A mode can be low because its atoms are heavy, so these shares needn't show which atom is held most loosely.", "A separate calculation of its harmonic spectrum, by frozen waves, found no imaginary mode at its own wavevectors.", "The remaining notes are on the crystal's structure and ground state.", "The crystal's relaxation began in space group R-3 with 10 atoms in the primitive cell, and didn't keep that symmetry."]}, "run_times": {"this_property": ["Drawing of randomly displaced supercells: 3 s on 4 vCPUs (AMD EPYC).", "r²SCAN+U single point, 57 runs (spin-polarised): from 27 s (60 atoms, 6 k-points) to 5.7 min (100 atoms, 12 k-points) on 16 vCPUs, summing to 1.8 h.", "r²SCAN+U single point, with its SCF unconverged, 5 runs (100 atoms, spin-polarised): from 7.8 min (2×2×2 k-mesh) to 18 min (12 k-points) on 16 vCPUs (AMD EPYC), summing to 59 min.", "r²SCAN+U single point, 5 runs (100 atoms, spin-polarised): from 17 min to 32 min (both of those: 2×2×2 k-mesh) on 32 vCPUs, summing to 2.0 h.", "r²SCAN+U single point, 12 runs (spin-polarised): from 7.9 min (60 atoms, 6 k-points) to 33 min (100 atoms, 4 k-points) on 16 vCPUs (AMD EPYC), summing to 4.5 h.", "PBEsol+U single point, 4 runs (20 atoms, spin-polarised): from 9 s (32 k-points, light settings) to 27 s (60 k-points) on 4 vCPUs (AMD EPYC), summing to 59 s.", "PBEsol+U single point (20 atoms, 224 k-points, spin-polarised): 17 s on 16 vCPUs (AMD EPYC).", "PBEsol+U search for the lowest filling of the orbitals, 2 runs (20 atoms, 18 k-points, spin-polarised, light settings): 6 to 32 s each on 4 vCPUs (AMD EPYC).", "PBEsol+U relaxation (20 atoms, 60 k-points, spin-polarised, 5 steps): 12 s on 16 vCPUs (AMD EPYC).", "PBEsol+U single point with band energies, 2 runs (20 atoms, 224 k-points, spin-polarised): 18 s (bands at 29 k-points) and 28 s (bands at 199 k-points) on 16 vCPUs (AMD EPYC).", "PBEsol+U DFPT permittivity and Born charges with their ground state (20 atoms, 90 k-points, further k-points of its own for the field's response, spin-polarised): 93 s on 16 vCPUs (AMD EPYC).", "phono3py and FourPhonon, phonon Boltzmann transport with three-phonon scattering and randomly sampled four-phonon processes, after a fit of force constants to given forces (10 atoms, 1,089 three-phonon q-points): 16 min on 16 vCPUs (AMD EPYC).", "Together these used 186 vCPU-hours."]}}